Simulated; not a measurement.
{"formula": "In3SbTe2", "space_group": "Immm", "property": "electron–phonon coupling and superconductivity", "method": {"name": "Harmonic phonons and their coupling to the electrons by linear response in r²SCAN, without spin–orbit coupling, and then the isotropic Eliashberg equations, with an assumed μ* of 0.13, the conventional value (arXiv:cond-mat/9604124), which we take at the phonons' root mean square energy", "program": "dft", "known_error": "In our tests on 39 superconductors it gave 0.3 to 5.5 times the measured transition temperature, and typically 1.3 times, on 20 its λ was typically 1.5 times the value inferred from experiment, and a few metals that hardly superconduct, or don't, got transitions of up to 12 K."}, "notes": ["The mesh of phonons stands for a supercell 13 Å wide. The electrons' smearing of 0.4 eV, with which the phonons were calculated, can hide a weak charge-density wave. For the sums over the Fermi surface, the phonons and their coupling were interpolated onto a much denser mesh.", "Our own script gets the gap at 0 K, which is Δ and not 2Δ, from the isotropic transition by Mitrović's fit, the coherence length from that gap, and the penetration depth from λ and the plasma energy, as means over directions for a crystal without defects."], "caution": "Some of these results are doubtful; see the notes after them.", "values": {"electron_phonon_coupling_lambda": 0.44, "lambda_by_the_element_that_moves": {"In": 0.21, "Sb": 0.08, "Te": 0.15}, "three_lowest_branches_share_of_lambda_percent": 16, "most_strongly_coupled_share_of_the_zone_that_gives_half_of_lambda_percent": 45, "superconducting_temperature_K": 0.34, "superconducting_temperature_at_other_mu_star_K": {"0.10": 0.69, "0.16": 0.13}, "superconducting_temperature_anisotropic_K": 0.35, "superconducting_temperature_by_mcmillans_formula_K": 0.39, "superconducting_temperature_by_allen_and_dynes_formula_K": 0.39, "superconducting_gap_meV": 0.052, "london_penetration_depth_nm": 41, "coherence_length_nm": 3200, "sommerfeld_coefficient_with_phonon_enhancement_mJ_per_K2_per_mol_of_formula_units": 5.7, "states_of_both_spins_at_fermi_level_per_eV_per_atom": 0.28, "plasma_energy_eV": 5.7, "root_mean_square_fermi_speed_1e6_m_per_s": 1.15, "coupling_weighted_logarithmic_mean_phonon_energy_meV": 9.6, "coupling_weighted_root_mean_square_phonon_energy_meV": 11, "lambda_times_mean_square_phonon_energy_meV2": 51, "phonon_energy_below_which_half_of_lambda_lies_meV": 10, "highest_phonon_energy_meV": 17}, "structure": {"cell": {"a": 4.344, "b": 6.1, "c": 13.062}, "sites": [["In", "2a", 0, 0, 0], ["In", "4i", 0, 0, 0.3413], ["Sb", "2d", 0.5, 0, 0.5], ["Te", "4j", 0.5, 0, 0.1718]], "relaxed_in": "r²SCAN+rVV10", "starting_structure": "a calculated one from the Materials Project"}, "ground_state": {"method": "r²SCAN+rVV10", "program": "dft", "energy_above_hull_meV_per_atom": 43, "magnetic_order": "none"}, "notes_on_the_results": {"notes": ["The values aren't for the structure given, but for the one to which it relaxes again in r²SCAN without dispersion forces, where its volume is 1.9% larger.", "The anisotropic transition temperature is from equations that let the gap vary over the Fermi surface, and follow the density of states away from the Fermi level. At a quarter of that temperature, the middle 90% of the states at the Fermi level have gaps of 0.045 to 0.056 meV, a spread of 20% of their mean. With a transition under 1 K, that spread is unsure, and isn't among the values.", "With an eighth of the points on the mesh for the Fermi surface, λ comes out within 1%, and the transition within 0.1 K. The full mesh's density of states is within 3% of the converged one. The phonons' own mesh wasn't refined. The phonons were calculated directly at none of the wavevectors that would double the primitive cell, so an instability there could be missed.", "The remaining notes are on the crystal's structure and ground state.", "Learned potentials relaxed some other structures of this formula and put them higher, and DFT didn't calculate them, so one may still be lower."]}, "run_times": {"this_property": ["r²SCAN single point, 2 runs (6 atoms): 3 s (48 k-points) and 15 s (480 k-points) on 4 vCPUs (Intel Xeon).", "r²SCAN relaxation, 2 runs (6 atoms): 21 s (240 k-points, 5 steps) and 23 s (480 k-points, 4 steps) on 4 vCPUs (Intel Xeon Platinum 8488C).", "r²SCAN DFPT electron–phonon coupling with its ground state, Boltzmann resistivity and Eliashberg equations (6 atoms, 243 k-points, 9-point q-mesh, 4,608-point fine k- and q-mesh): 28 min on 60 vCPUs (Intel Xeon).", "Together these used 28 vCPU-hours."]}}